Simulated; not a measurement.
{"formula": "GdFe2AsN", "space_group": "Cmcm", "property": "relaxed structure and formation energy", "method": {"name": "r²SCAN", "program": "dft", "known_error": "On magnetic metals in our tests, it missed measured formation enthalpies by 0.08 eV per atom and volumes by 2% on average. Its competing phases and elements may have used any of our builds. Put on one zero, their energies agreed within 0.13 meV per atom in nine of ten, but about one magnetic run in fifty ended in another state."}, "notes": ["The hull is built from a list of measured and predicted phases of these elements, in the same method. Most of those were relaxed by a learned potential and then loosely by DFT, which in a few left the potential's cell as it was.", "In our tests the cohesive energies of 22 transition metals missed by 0.4 eV per atom on average, and a compound carries its elements' errors in proportion.", "The states at the Fermi level are averaged over about 0.1 eV.", "Our list of phases has no other structure of this formula, so none was compared.", "r²SCAN can give a metal moments that are too large, or that the real one lacks, and can choose the wrong order."], "structure": {"cell": {"a": 3.578, "b": 11.017, "c": 7.257}, "sites": [["Gd", "4c", 0, 0.4643, 0.25], ["Fe", "8f", 0, 0.1687, 0.0447], ["As", "4c", 0, 0.7346, 0.25], ["N", "4a", 0, 0, 0]], "relaxed_in": "r²SCAN", "before_relaxation": {"source": "a guess, made by putting other elements into another crystal's structure, and relaxing or resizing it with learned potentials", "space_group": "Cmcm", "cell": {"a": 3.635, "b": 11.167, "c": 7.134}, "sites": [["Gd", "4c", 0, 0.469, 0.25], ["Fe", "8f", 0, 0.1679, 0.0573], ["As", "4c", 0, 0.7407, 0.25], ["N", "4a", 0, 0, 0]]}}, "values": {"formation_energy_eV_per_atom": -0.786, "energy_above_hull_meV_per_atom": 1, "cohesive_energy_eV_per_atom": 4.99, "band_gap_eV": 0.0, "states_at_fermi_level_per_eV_per_atom": 0.29, "unenhanced_sommerfeld_coefficient_mJ_per_K2_per_mol_of_atoms": 0.69, "density_g_per_cm3": 8.31, "volume_Å3_per_atom": 14.3, "magnetic_order": "antiferromagnetic", "kind_of_order_is_decided_in_this_method": true, "net_moment_μB_per_formula_unit": 0.0, "dimensions_of_bonding": 3, "is_polar": false, "nearest_neighbours_Å": {"Fe–N": 1.89, "Fe–As": 2.39, "Gd–N": 2.58}, "neighbours": {"Gd": "4 N at 2.58 Å, 3 As (1 at 2.98 and 2 at 3.10 Å), 10 Fe (4 at 3.15, 4 at 3.24 and 2 at 3.58 Å) and 4 Gd (2 at 3.58 and 2 at 3.71 Å)", "Fe": "1 N at 1.89 Å, 3 As (1 at 2.39 and 2 at 2.44 Å), 2 Fe at 2.61 Å and 4 Gd (2 at 3.15 and 2 at 3.24 Å) [FeNAs₃ tetrahedron, angles 94 to 114°; 1 more Fe at 2.98 Å]", "As": "6 Fe (2 at 2.39 and 4 at 2.44 Å) and 3 Gd (1 at 2.98 and 2 at 3.10 Å)", "N": "2 Fe at 1.89 Å (180° apart) and 4 Gd at 2.58 Å"}, "lowest_mixture_of_other_formulas": [{"formula": "Fe8N", "space_group": "I4/mmm", "share_of_atoms": 0.327, "formation_energy_eV_per_atom": -0.06, "structure_is_from": "the Materials Project"}, {"formula": "Gd2FeN3", "space_group": "Immm", "share_of_atoms": 0.327, "formation_energy_eV_per_atom": -1.305, "structure_is_by_analogy": true}, {"formula": "GdAs", "space_group": "Fm-3m", "share_of_atoms": 0.182, "formation_energy_eV_per_atom": -1.746, "structure_is_from": "the Materials Project"}, {"formula": "FeAs2", "space_group": "Pnnm", "share_of_atoms": 0.164, "formation_energy_eV_per_atom": -0.134, "structure_is_from": "the Materials Project"}], "energy_above_that_mixture_meV_per_atom": 1}, "notes_on_the_results": {"notes": ["DFT reaches this structure both by itself and after a learned potential has taken the relaxation's first steps. No distortion of lower symmetry was looked for, except any that an order of spins or orbitals brings, so the crystal may be unstable against one.", "Through its 3 As and 4 N, Gd shares faces with 2 Gd, edges with 2 Gd and 10 Fe, and corners with 8 Gd and 6 Fe. Through its 3 As and 1 N, Fe shares edges with 5 Gd and 3 Fe, and corners with 3 Gd and 10 Fe (Fe–As/N–Fe 94 to 180°).", "The formation energy is relative to ferromagnetic hcp Gd, ferromagnetic bcc Fe, black As (not its usual form) and N₂ molecules.", "The relaxed crystal is itself among the listed phases, one built by analogy with a form of LaFe₂AsN.", "It has no gap, as the valence and conduction bands overlap, by at least 0.35 eV."]}, "run_times": {"relaxation_and_ground_state": ["The learned potential PET-OMat, first guess at the structure, which DFT may not use (10 atoms): 8 s on 4 vCPUs (AMD EPYC).", "r²SCAN single point, 10 runs (10 atoms, spin-polarised): from 18 s (72 k-points) to 68 s (240 k-points, light settings) on 4 vCPUs (Intel Xeon), summing to 6.3 min.", "r²SCAN single point, 20 runs (spin-polarised): from 8 s (10 atoms, 240 k-points, light settings) to 66 s (20 atoms, 300 k-points) on 16 vCPUs (Intel Xeon), summing to 7.6 min.", "r²SCAN relaxation, 8 runs (spin-polarised): from 18 s (10 atoms, 96 k-points, 7 steps) to 80 s (20 atoms, 144 k-points, 6 steps) on 16 vCPUs (Intel Xeon), summing to 6.7 min.", "r²SCAN single point with band energies, 3 runs (20 atoms, 300 k-points, spin-polarised): from 67 s (bands at 30 k-points) to 2.0 min (bands at 236 k-points) on 16 vCPUs (Intel Xeon), summing to 4.4 min.", "Together these used 5.4 vCPU-hours."]}}